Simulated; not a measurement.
{"series": "Rh(CO)2* → Rh(CO)* + CO* on RhAl(110)", "what_changes": "the layer that covers the face", "about": "These values are gathered from the members' own records, and the series may have further members that aren't given here. A pair of members is compared in the methods that have both. The methods disagree on it if two put it in opposite orders, each by more than any stated margin, and it's otherwise too close to tell if one is within that margin. Signs are counted likewise. A percentage is null where the mean size is within the margin. Agreement between methods doesn't show that they're right.", "quantities": [{"quantity": "the top above the reactants, in eV", "methods_and_checks": ["Plane-wave PAW DFT. rev-vdW-DF2 made the structures and vibrations, from starts that learned potentials proposed, and r²SCAN+rVV10, optB88-vdW and RPBE are single points on those structures. optB88-vdW is close kin to rev-vdW-DF2, so their agreement shows little. RPBE has no dispersion, so it binds large fragments too weakly, to the slab and to each other. A star marks what is adsorbed. Energies are electronic, with no zero-point energy unless they say so. PET-MAD ran with D3 dispersion. A covered cell keeps its whole layer, and no barrier to getting through that is counted. Against 15 barriers of small molecules on Ru, Rh, Ir and NiAl, derived from measurements (three are those of functionals that match molecular beams, one of them RPBE), the mean absolute error was 0.41 eV (46% of the mean size) in rev-vdW-DF2, 0.50 (55%) in r²SCAN+rVV10, 0.35 (39%) in optB88-vdW and 0.16 (18%) in RPBE. On average rev-vdW-DF2 put the 7 from the gas 0.56 eV (77%) too low, the 5 splittings on the surface 0.29 eV (31%) too low and the 3 recombinations 0.28 eV (22%) too high. In rev-vdW-DF2, 29 differences between them of over 0.2 eV (0.87 on average) were 58% off, and 86% had the right sign. So rev-vdW-DF2 missed our pass mark (0.2 eV and 25%, with differences under 50% off and 85% right in sign). RPBE met it. Trends between faces are barely tested. No measured case had a halogen, a precursor or a large ligand, or was on Mo or a silicide. That check is of clean faces. Among spectators only two values were checked, water's binding among O on Ru and CO's barrier to burning among O on Rh (with 0.44 of a layer, against the measured 0.5), and the mean absolute error was 0.18 eV (20% of the mean size) in rev-vdW-DF2, 0.33 (37%) in r²SCAN+rVV10, 0.18 (21%) in optB88-vdW and 0.27 (30%) in RPBE. These are too few for a pass."], "members": [{"member": "none", "rev-vdW-DF2": 0.65, "r²SCAN+rVV10": 0.61, "optB88-vdW": 0.63, "RPBE": 0.62}, {"member": "Al(CH3)*, 6 in the cell, or 5.9 a nm²", "note": "Its own record lists doubts.", "rev-vdW-DF2": 0.5, "r²SCAN+rVV10": 0.48, "optB88-vdW": 0.6, "RPBE": 0.59}, {"member": "Al*, 12 in the cell, or 11.9 a nm²", "note": "Its own record lists doubts.", "rev-vdW-DF2": 0.61, "r²SCAN+rVV10": 0.52, "optB88-vdW": 0.72, "RPBE": 1.01}], "agreement": {"margin": 0.05, "all methods but RPBE": {"on_each_member's_sign": {"agree": 3, "disagree": 0}, "on_each_pair's_order": {"agree": 0, "disagree": 1, "too_close_to_tell": 2}}, "all methods": {"on_each_member's_sign": {"agree": 3, "disagree": 0}, "on_each_pair's_order": {"agree": 0, "disagree": 1, "too_close_to_tell": 2}}, "r²SCAN+rVV10 against rev-vdW-DF2": {"on_each_member's_sign": {"agree": 3, "disagree": 0}, "on_each_pair's_order": {"agree": 1, "disagree": 0, "too_close_to_tell": 2}, "mean_difference": -0.05, "mean_absolute_difference_as_percent_of_the_mean_size": 8.5, "mean_absolute_difference_in_changes_between_members_as_percent_of_their_mean_size": 46.7}, "optB88-vdW against rev-vdW-DF2": {"on_each_member's_sign": {"agree": 3, "disagree": 0}, "on_each_pair's_order": {"agree": 1, "disagree": 0, "too_close_to_tell": 2}, "mean_difference": 0.0633, "mean_absolute_difference_as_percent_of_the_mean_size": 13.1, "mean_absolute_difference_in_changes_between_members_as_percent_of_their_mean_size": 86.7}, "RPBE against rev-vdW-DF2": {"on_each_member's_sign": {"agree": 3, "disagree": 0}, "on_each_pair's_order": {"agree": 1, "disagree": 0, "too_close_to_tell": 2}, "mean_difference": 0.153, "mean_absolute_difference_as_percent_of_the_mean_size": 29.5, "mean_absolute_difference_in_changes_between_members_as_percent_of_their_mean_size": 286.7}}}]}